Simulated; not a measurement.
{"material": "Sc(0001) on Ti₅Si₃(10−10) (Mn₅Si₃ structure)", "family": "metal films on silicides and a germanide", "design": {"metal": "Sc(0001)", "substrate": "Ti5Si3(10-10)"}, "interface": "Sc(0001) on Ti₅Si₃(10−10) (Mn₅Si₃ structure)", "metal_structure": "hcp", "model": "A clean film on a clean face, at 0 K. It is strained to a common cell with at least six of its atoms to a layer, and never to a smaller one or a multiple of that, even where the two lattices match, so it usually meets the face at many different sites. The work of adhesion is the work to part them, or twice the metal's surface energy if that is less. The contact angle follows from it by the Young–Dupré equation.", "method": "r²SCAN+rVV10 with PAW at 450 eV, in the DFT code. The learned potential PET-MAD searched for the face's reconstruction and the film's placing, and DFT relaxed the lowest that it found, with the ceramic's lower half held and the film's outer layers rigid. There is no dipole correction. Each material's crystal and surface energy, and an insulator's band edges, were calculated once beforehand, and aren't among this design's timed runs.", "check_against_measurements": {"summary": "No measurement of wetting was found for these crystals, so the values are unchecked. On insulating oxides and halides, the same method's changes were 0.73 J/m² off, against 0.84 for predicting none.", "properties": {}}, "known_limit": "The work to part is the strained film's, while the metal's surface energy is the unstrained one. The contact angle, the cap on the work of adhesion and any interface energy therefore mix the two, and may be biased where the strain changes the film's area by over 5%, as it does in this cell. The size of that bias wasn't calculated.", "work_of_adhesion_J_per_m2": 3.0, "work_to_part_J_per_m2": 3.25, "work_to_part_before_sides_relax_J_per_m2": 3.45, "work_to_part_by_PET_MAD_J_per_m2": 3.0, "given_back_as_sides_relax_J_per_m2": {"film": 0.12, "ceramic": 0.08}, "contact_angle_degrees": 0, "metal_surface_energy_J_per_m2": 1.5, "ceramic_surface_energy_mean_of_both_faces_J_per_m2": 2.5, "first_layer_above_highest_ceramic_atom_angstrom": 2.04, "first_layer_to_nearest_ceramic_atom": {"Sc–Si": {"least_angstrom": 2.66, "mean_angstrom": 2.8, "film_atoms": 11, "film_atoms_near_the_least": 11, "near_means_within_angstrom": 0.35}, "Sc–Ti": {"least_angstrom": 2.81, "mean_angstrom": 3.01, "film_atoms": 11, "film_atoms_near_the_least": 10, "near_means_within_angstrom": 0.35}}, "in_the_top_angstrom_of_a_cell_of_the_bare_face": "2 Si and 4 Ti", "area_angstrom2": 113.7, "film_principal_strains": [0.0602, 0.0223], "angle_as_laid_between_film_shortest_in_plane_bond_and_face_shortest_repeat_degrees": 22.6, "k_mesh": [3, 2, 1], "crystals": ["Ti₅Si₃ is indexed in P63/mcm, with a = 7.432 Å, c = 5.100 Å, as DFT relaxed it. It started from the Crystallography Open Database's entry 1541130, which PET-MAD relaxed first."], "structure_relaxed_by_PET_MAD": {"cell_angstrom": [[-7.432, 5.1, 0.0], [-7.432, -10.201, 0.0], [0.0, 0.0, 32.412]], "elements": ["Si", "Si", "Si", "Si", "Si", "Si", "Ti", "Ti", "Ti", "Ti", "Ti", "Ti", "Ti", "Ti", "Ti", "Ti", "Ti", "Ti", "Si", "Si", "Si", "Ti", "Ti", "Ti", "Ti", "Ti", "Ti", "Si", "Si", "Si", "Ti", "Ti", "Ti", "Ti", "Ti", "Ti", "Ti", "Ti", "Ti", "Ti", "Ti", "Ti", "Si", "Si", "Si", "Si", "Si", "Si", "Si", "Si", "Si", "Si", "Si", "Si", "Ti", "Ti", "Ti", "Ti", "Ti", "Ti", "Ti", "Ti", "Ti", "Ti", "Ti", "Ti", "Si", "Si", "Si", "Ti", "Ti", "Ti", "Ti", "Ti", "Ti", "Si", "Si", "Si", "Ti", "Ti", "Ti", "Ti", "Ti", "Ti", "Ti", "Ti", "Ti", "Ti", "Ti", "Ti", "Si", "Si", "Si", "Si", "Si", "Si", "Sc", "Sc", "Sc", "Sc", "Sc", "Sc", "Sc", "Sc", "Sc", "Sc", "Sc", "Sc", "Sc", "Sc", "Sc", "Sc", "Sc", "Sc", "Sc", "Sc", "Sc", "Sc", "Sc", "Sc", "Sc", "Sc", "Sc", "Sc", "Sc", "Sc", "Sc", "Sc", "Sc", "Sc", "Sc", "Sc", "Sc", "Sc", "Sc", "Sc", "Sc", "Sc", "Sc", "Sc"], "positions_angstrom": [[-13.401, -3.827, 5.5], [-5.969, 1.273, 5.5], [-5.969, -3.827, 5.5], [-8.896, -1.276, 5.5], [-8.896, -6.376, 5.5], [-1.464, -1.276, 5.5], [-11.148, -5.102, 5.896], [-3.716, -0.001, 5.896], [-11.148, -0.001, 5.896], [-11.15, -2.551, 5.88], [-3.718, 2.549, 5.88], [-3.718, -2.551, 5.88], [-6.492, -6.379, 6.388], [-6.492, 3.821, 6.388], [-6.492, -1.279, 6.388], [-8.374, -3.824, 6.388], [-8.374, -8.924, 6.388], [-8.374, 1.277, 6.388], [-11.969, -1.28, 8.013], [-11.969, -6.38, 8.013], [-4.537, -1.28, 8.013], [-13.01, -3.828, 8.05], [-5.578, 1.273, 8.05], [-5.578, -3.828, 8.05], [-9.289, -1.273, 8.05], [-9.289, -6.374, 8.05], [-1.857, -1.273, 8.05], [-10.329, -3.822, 8.013], [-2.897, 1.278, 8.013], [-2.897, -3.822, 8.013], [-8.357, -3.824, 9.636], [-8.357, -8.924, 9.636], [-8.357, 1.276, 9.636], [-6.508, -6.376, 9.636], [-6.508, 3.825, 9.636], [-6.508, -1.275, 9.636], [-11.148, -5.1, 10.157], [-3.716, -0.0, 10.157], [-3.716, -5.1, 10.157], [-11.148, -2.55, 10.16], [-3.716, 2.55, 10.16], [-3.716, -2.55, 10.16], [-8.889, -1.275, 10.553], [-8.889, -6.375, 10.553], [-1.457, -1.275, 10.553], [-13.406, -3.825, 10.553], [-5.974, 1.275, 10.553], [-5.974, -3.825, 10.553], [-9.693, -3.826, 11.938], [-2.264, 1.272, 11.945], [-9.693, 1.275, 11.944], [-5.171, -6.37, 11.941], [-12.602, -6.369, 11.942], [-5.167, -1.268, 11.948], [-7.431, -5.099, 12.325], [-0.012, -0.004, 12.337], [-7.42, 0.008, 12.334], [-7.424, -2.552, 12.302], [-7.436, -7.647, 12.304], [-7.431, 2.552, 12.341], [-10.208, -1.285, 12.864], [-10.203, -6.368, 12.87], [-2.792, -1.286, 12.875], [-12.09, -3.817, 12.866], [-4.636, 1.289, 12.872], [-4.654, -3.831, 12.869], [-8.175, -1.322, 14.444], [-8.18, -6.4, 14.486], [-8.265, 3.804, 14.507], [-9.31, -3.844, 14.479], [-1.935, 1.252, 14.496], [-9.316, 1.262, 14.492], [-5.539, -6.354, 14.486], [-12.982, -6.367, 14.481], [-5.494, -1.254, 14.5], [-6.695, -8.879, 14.456], [-6.594, 1.299, 14.498], [-6.669, -3.801, 14.482], [-12.086, -3.799, 15.906], [-4.703, 1.31, 16.28], [-4.67, -3.831, 15.992], [-10.193, -1.316, 15.926], [-10.191, -6.374, 15.969], [-2.717, -1.305, 16.302], [-7.41, -5.087, 16.692], [0.063, -0.029, 16.577], [-7.48, 0.023, 16.545], [-7.463, -2.534, 16.693], [-7.416, -7.655, 16.719], [-7.431, 2.539, 16.672], [-5.086, -6.388, 17.042], [-12.51, -6.267, 17.008], [-5.208, -1.264, 17.092], [-9.765, -3.85, 17.033], [-2.23, 1.272, 17.079], [-9.778, 1.161, 17.041], [-9.052, 2.44, 19.272], [-12.443, 1.749, 18.954], [-13.89, -1.35, 19.356], [-15.354, -4.585, 19.305], [-14.434, 4.645, 19.29], [-15.846, 1.394, 19.357], [-17.298, -1.721, 18.932], [-11.175, 5.107, 19.099], [-17.777, 4.102, 18.922], [-19.404, 1.027, 18.895], [-20.692, -2.351, 19.268], [-9.329, 4.339, 21.821], [-12.672, 3.835, 21.757], [-14.016, 0.645, 21.82], [-15.456, -2.598, 21.785], [-14.702, 6.643, 21.837], [-16.081, 3.436, 21.792], [-17.477, 0.142, 21.739], [-18.758, -3.085, 21.744], [-10.674, 1.044, 21.72], [-11.977, -2.17, 21.726], [-20.8, -0.264, 21.767], [-9.117, 2.342, 24.32], [-12.495, 1.878, 24.32], [-13.846, -1.367, 24.32], [-15.197, -4.613, 24.32], [-14.522, 4.66, 24.32], [-15.873, 1.415, 24.32], [-17.224, -1.831, 24.32], [-11.143, 5.124, 24.32], [-17.9, 4.197, 24.32], [-19.251, 0.951, 24.32], [-20.602, -2.295, 24.32], [-9.342, 4.351, 26.912], [-12.72, 3.888, 26.912], [-14.071, 0.642, 26.912], [-15.422, -2.604, 26.912], [-14.747, 6.67, 26.912], [-16.098, 3.424, 26.912], [-17.449, 0.178, 26.912], [-18.8, -3.067, 26.912], [-10.693, 1.106, 26.912], [-12.044, -2.14, 26.912], [-20.827, -0.285, 26.912]]}, "structure_relaxed_by_DFT": {"cell_angstrom": [[-7.432, 5.1, 0.0], [-7.432, -10.201, 0.0], [0.0, 0.0, 32.412]], "elements": ["Si", "Si", "Si", "Si", "Si", "Si", "Ti", "Ti", "Ti", "Ti", "Ti", "Ti", "Ti", "Ti", "Ti", "Ti", "Ti", "Ti", "Si", "Si", "Si", "Ti", "Ti", "Ti", "Ti", "Ti", "Ti", "Si", "Si", "Si", "Ti", "Ti", "Ti", "Ti", "Ti", "Ti", "Ti", "Ti", "Ti", "Ti", "Ti", "Ti", "Si", "Si", "Si", "Si", "Si", "Si", "Si", "Si", "Si", "Si", "Si", "Si", "Ti", "Ti", "Ti", "Ti", "Ti", "Ti", "Ti", "Ti", "Ti", "Ti", "Ti", "Ti", "Si", "Si", "Si", "Ti", "Ti", "Ti", "Ti", "Ti", "Ti", "Si", "Si", "Si", "Ti", "Ti", "Ti", "Ti", "Ti", "Ti", "Ti", "Ti", "Ti", "Ti", "Ti", "Ti", "Si", "Si", "Si", "Si", "Si", "Si", "Sc", "Sc", "Sc", "Sc", "Sc", "Sc", "Sc", "Sc", "Sc", "Sc", "Sc", "Sc", "Sc", "Sc", "Sc", "Sc", "Sc", "Sc", "Sc", "Sc", "Sc", "Sc", "Sc", "Sc", "Sc", "Sc", "Sc", "Sc", "Sc", "Sc", "Sc", "Sc", "Sc", "Sc", "Sc", "Sc", "Sc", "Sc", "Sc", "Sc", "Sc", "Sc", "Sc", "Sc"], "positions_angstrom": [[-13.401, -3.827, 5.5], [-5.969, 1.273, 5.5], [-5.969, -3.827, 5.5], [-8.896, -1.276, 5.5], [-8.896, -6.376, 5.5], [-1.464, -1.276, 5.5], [-11.148, -5.102, 5.896], [-3.716, -0.001, 5.896], [-11.148, -0.001, 5.896], [-11.15, -2.551, 5.88], [-3.718, 2.549, 5.88], [-3.718, -2.551, 5.88], [-6.492, -6.379, 6.388], [-6.492, 3.821, 6.388], [-6.492, -1.279, 6.388], [-8.374, -3.824, 6.388], [-8.374, -8.924, 6.388], [-8.374, 1.277, 6.388], [-11.969, -1.28, 8.013], [-11.969, -6.38, 8.013], [-4.537, -1.28, 8.013], [-13.01, -3.828, 8.05], [-5.578, 1.273, 8.05], [-5.578, -3.828, 8.05], [-9.289, -1.273, 8.05], [-9.289, -6.374, 8.05], [-1.857, -1.273, 8.05], [-10.329, -3.822, 8.013], [-2.897, 1.278, 8.013], [-2.897, -3.822, 8.013], [-8.357, -3.824, 9.636], [-8.357, -8.924, 9.636], [-8.357, 1.276, 9.636], [-6.508, -6.376, 9.636], [-6.508, 3.825, 9.636], [-6.508, -1.275, 9.636], [-11.148, -5.1, 10.157], [-3.716, -0.0, 10.157], [-3.716, -5.1, 10.157], [-11.148, -2.55, 10.16], [-3.716, 2.55, 10.16], [-3.716, -2.55, 10.16], [-8.889, -1.275, 10.553], [-8.889, -6.375, 10.553], [-1.457, -1.275, 10.553], [-13.406, -3.825, 10.553], [-5.974, 1.275, 10.553], [-5.974, -3.825, 10.553], [-9.696, -3.83, 11.938], [-2.267, 1.268, 11.942], [-9.694, 1.268, 11.942], [-5.169, -6.371, 11.938], [-12.603, -6.369, 11.938], [-5.167, -1.267, 11.946], [-7.432, -5.1, 12.325], [-0.01, -0.004, 12.337], [-7.426, 0.004, 12.338], [-7.428, -2.552, 12.303], [-7.436, -7.65, 12.301], [-7.433, 2.551, 12.326], [-10.215, -1.285, 12.864], [-10.214, -6.373, 12.861], [-2.794, -1.286, 12.868], [-12.086, -3.818, 12.863], [-4.64, 1.29, 12.872], [-4.649, -3.826, 12.862], [-8.188, -1.333, 14.446], [-8.198, -6.411, 14.465], [-8.257, 3.788, 14.48], [-9.304, -3.85, 14.462], [-1.913, 1.255, 14.471], [-9.312, 1.246, 14.464], [-5.551, -6.351, 14.463], [-12.998, -6.352, 14.45], [-5.524, -1.259, 14.484], [-6.688, -8.867, 14.452], [-6.616, 1.312, 14.479], [-6.655, -3.794, 14.465], [-12.091, -3.785, 15.884], [-4.711, 1.318, 16.18], [-4.667, -3.835, 15.971], [-10.192, -1.332, 15.917], [-10.21, -6.372, 15.932], [-2.739, -1.316, 16.177], [-7.411, -5.093, 16.627], [0.006, -0.034, 16.539], [-7.452, 0.018, 16.524], [-7.451, -2.56, 16.64], [-7.439, -7.642, 16.662], [-7.439, 2.545, 16.642], [-5.1, -6.391, 17.009], [-12.547, -6.264, 16.968], [-5.204, -1.26, 17.068], [-9.76, -3.861, 17.004], [-2.252, 1.272, 17.033], [-9.753, 1.156, 17.011], [-9.068, 2.476, 19.229], [-12.462, 1.766, 18.932], [-13.912, -1.345, 19.315], [-15.347, -4.608, 19.269], [-14.469, 4.708, 19.269], [-15.831, 1.41, 19.327], [-17.287, -1.731, 18.889], [-11.167, 5.135, 19.058], [-17.799, 4.11, 18.86], [-19.393, 1.017, 18.823], [-20.698, -2.347, 19.234], [-9.303, 4.313, 21.777], [-12.644, 3.816, 21.675], [-14.005, 0.644, 21.766], [-15.439, -2.601, 21.721], [-14.683, 6.637, 21.791], [-16.063, 3.443, 21.745], [-17.462, 0.123, 21.673], [-18.739, -3.124, 21.685], [-10.65, 1.014, 21.646], [-11.956, -2.187, 21.647], [-20.792, -0.278, 21.709], [-9.119, 2.345, 24.246], [-12.497, 1.881, 24.246], [-13.848, -1.364, 24.246], [-15.2, -4.61, 24.246], [-14.524, 4.663, 24.246], [-15.875, 1.418, 24.246], [-17.226, -1.828, 24.246], [-11.146, 5.127, 24.246], [-17.902, 4.2, 24.246], [-19.253, 0.954, 24.246], [-20.604, -2.292, 24.246], [-9.344, 4.354, 26.838], [-12.722, 3.891, 26.838], [-14.074, 0.645, 26.838], [-15.425, -2.601, 26.838], [-14.749, 6.673, 26.838], [-16.1, 3.427, 26.838], [-17.452, 0.181, 26.838], [-18.803, -3.064, 26.838], [-10.695, 1.109, 26.838], [-12.047, -2.137, 26.838], [-20.83, -0.282, 26.838]]}, "work_of_adhesion_is_capped": "The calculated work to part is larger than the metal's own work of cohesion, so the work of adhesion is the latter. The work to part is the interface's, and a margin of under about 0.1 J/m² doesn't settle which would break first.", "run_times": ["search of a film's placings with PET-MAD (140 atoms): 68 s on 16 vCPUs (AMD EPYC).", "r²SCAN+rVV10 relaxation of a slab, 5 runs (44 to 140 atoms): 34 to 557 s each on 16 vCPUs (AMD EPYC, Intel Xeon)."]}